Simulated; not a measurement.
{"formula": "Na2Cd(SO4)2", "space_group": "C2/c", "property": "phonon spectrum", "method": {"name": "harmonic phonons by finite displacements in r²SCAN", "program": "Our DFT code for the forces and phonopy 4.13 for the interpolation, with our own scripts for the force constants and sums", "known_error": "In our tests of r²SCAN, 11 of 136 crystals with a measured structure had an imaginary mode, and in 7 crystals whose lowest mode was at 20i to 73i cm⁻¹, VASP's lay within 9 cm⁻¹ of it."}, "notes": ["The force constants are from frozen waves at 6 distinct wavevectors, on a superlattice that is at least 12 Å across.", "The LO–TO splitting is from Born charges and ε∞ found by perturbation theory in our DFT code with r²SCAN.", "The optical frequencies at Γ are without the shift of the longitudinal modes.", "The zone's boundary is listed only where a wave doubles the cell.", "The dispersion's lines are in the reciprocal axes of the conventional cell, and run from Γ up to the wave that doubles the primitive cell. A point with * is interpolated, which is least sure for the lowest branches, and can make a real mode imaginary. At ζ = 0 the longitudinal modes have their shift for that direction.", "A negative frequency is an imaginary one.", "Wavevectors q are in the reciprocal axes of the conventional cell.", "The remaining notes are on the crystal's structure and ground state.", "The gap in r²SCAN is typically 20 to 30% too narrow, by our tests."], "caution": "Some of these results are doubtful; see the notes after them.", "values": {"has_imaginary_modes": true, "most_imaginary_frequency_cm-1": -62, "most_imaginary_at": "q = (1/2, 1/2, 1/2)", "highest_frequency_cm-1": 1215, "optical_frequencies_at_gamma_cm-1": [36, 44, 68, 77, 80, 82, 87, 95, 96, 98, 112, 119, 123, 124, 124, 129, 132, 143, 150, 151, 155, 157, 160, 161, 169, 171, 179, 180, 197, 208, 215, 223, 225, 226, 226, 251, 255, 277, 282, 436, 439, 448, 453, 454, 458, 475, 477, 590, 594, 604, 609, 614, 618, 618, 619, 630, 632, 632, 635, 983, 983, 985, 991, 1049, 1078, 1079, 1083, 1099, 1103, 1137, 1144, 1147, 1155, 1159, 1163], "highest_longitudinal_frequency_at_gamma_cm-1": 1215, "frequencies_at_zone_boundary_cm-1": {"q = (1/2, 1/2, 1/2)": [-62, 42, 45, 56, 67, 72, 80, 82, 83, 90, 96, 96, 103, 109, 120, 123, 124, 132, 142, 147, 147, 149, 152, 155, 158, 163, 169, 182, 188, 188, 196, 200, 207, 208, 218, 222, 224, 232, 242, 255, 269, 281, 440, 440, 447, 450, 458, 464, 465, 474, 592, 598, 606, 608, 614, 621, 623, 624, 629, 630, 635, 637, 984, 985, 986, 988, 1062, 1074, 1087, 1093, 1098, 1108, 1110, 1143, 1154, 1180, 1180, 1197], "q = (1, 0, 0)": [-59, -26, 47, 61, 65, 68, 80, 81, 91, 100, 100, 113, 115, 117, 118, 119, 132, 136, 140, 143, 151, 154, 155, 160, 163, 163, 174, 177, 187, 188, 194, 197, 199, 213, 213, 219, 225, 232, 236, 237, 268, 291, 435, 445, 445, 449, 464, 464, 469, 470, 590, 595, 603, 612, 614, 615, 621, 624, 626, 629, 640, 640, 984, 986, 988, 989, 1054, 1058, 1069, 1087, 1099, 1109, 1128, 1130, 1152, 1169, 1203, 1208], "q = (1, 0, 1/2)": [-48, -48, 60, 60, 78, 78, 86, 86, 103, 103, 110, 110, 111, 111, 121, 121, 132, 132, 137, 137, 144, 144, 147, 147, 162, 162, 171, 171, 185, 185, 199, 199, 212, 212, 219, 219, 229, 229, 238, 238, 279, 279, 442, 442, 446, 446, 462, 462, 470, 470, 594, 594, 607, 607, 615, 615, 623, 623, 628, 628, 640, 640, 985, 985, 987, 987, 1053, 1053, 1084, 1084, 1103, 1103, 1131, 1131, 1182, 1182, 1185, 1185], "q = (1/2, 1/2, 0)": [-46, 48, 56, 62, 67, 72, 78, 89, 90, 94, 100, 104, 108, 114, 119, 119, 121, 127, 131, 139, 144, 145, 149, 155, 158, 160, 165, 174, 182, 185, 192, 202, 207, 215, 218, 228, 234, 234, 243, 258, 270, 277, 437, 441, 448, 449, 462, 462, 469, 470, 592, 594, 607, 609, 617, 618, 622, 625, 629, 630, 634, 638, 982, 984, 988, 989, 1054, 1069, 1083, 1087, 1099, 1110, 1135, 1147, 1150, 1156, 1193, 1202], "q = (0, 0, 1/2)": [17, 17, 56, 56, 58, 58, 75, 75, 86, 86, 98, 98, 103, 103, 119, 119, 126, 126, 140, 140, 144, 144, 153, 153, 156, 156, 166, 166, 168, 168, 192, 192, 205, 205, 221, 221, 246, 246, 264, 264, 282, 282, 437, 437, 450, 450, 455, 455, 477, 477, 596, 596, 606, 606, 616, 616, 620, 620, 631, 631, 633, 633, 984, 984, 988, 988, 1076, 1076, 1084, 1084, 1111, 1111, 1143, 1143, 1162, 1162, 1168, 1168]}, "dispersion_cm-1": {"(ζ, 0, 0)": {"ζ = 0": [0, 0, 0, 36, 46, 68, 77, 81, 82, 87, 95, 96, 108, 112, 119, 123, 124, 125, 132, 137, 143, 150, 151, 155, 157, 161, 161, 169, 171, 179, 197, 202, 208, 215, 223, 225, 226, 226, 251, 277, 282, 289, 436, 439, 448, 453, 454, 459, 475, 477, 590, 594, 604, 609, 618, 618, 619, 625, 630, 632, 633, 635, 983, 983, 985, 991, 1052, 1078, 1079, 1083, 1099, 1137, 1144, 1147, 1153, 1159, 1163, 1203], "ζ = 1/2*": [-30, 33, 38, 50, 63, 69, 83, 83, 85, 88, 94, 95, 103, 115, 120, 124, 127, 132, 141, 144, 146, 151, 153, 155, 156, 167, 168, 171, 177, 181, 196, 199, 207, 211, 219, 219, 232, 236, 251, 256, 263, 293, 438, 439, 446, 452, 460, 460, 471, 474, 592, 592, 604, 611, 616, 617, 621, 624, 626, 631, 637, 638, 983, 984, 986, 990, 1054, 1067, 1079, 1088, 1090, 1129, 1134, 1137, 1150, 1163, 1187, 1206], "ζ = 1": [-59, -26, 47, 61, 65, 68, 80, 81, 91, 100, 100, 113, 115, 117, 118, 119, 132, 136, 140, 143, 151, 154, 155, 160, 163, 163, 174, 177, 187, 188, 194, 197, 199, 213, 213, 219, 225, 232, 236, 237, 268, 291, 435, 445, 445, 449, 464, 464, 469, 470, 590, 595, 603, 612, 614, 615, 621, 624, 626, 629, 640, 640, 984, 986, 988, 989, 1054, 1058, 1069, 1087, 1099, 1109, 1128, 1130, 1152, 1169, 1203, 1208]}, "(0, ζ, 0)": {"ζ = 0": [0, 0, 0, 36, 44, 68, 77, 80, 82, 87, 95, 98, 98, 114, 119, 124, 124, 126, 129, 132, 143, 151, 155, 157, 160, 161, 169, 171, 171, 179, 180, 197, 208, 222, 225, 226, 226, 250, 251, 255, 277, 301, 436, 439, 448, 453, 454, 458, 475, 477, 590, 597, 604, 609, 614, 618, 618, 625, 630, 632, 635, 639, 983, 983, 985, 991, 1049, 1078, 1083, 1092, 1099, 1103, 1144, 1146, 1155, 1159, 1163, 1215], "ζ = 1/2*": [-4, 36, 47, 48, 61, 77, 77, 85, 91, 95, 96, 102, 104, 111, 112, 121, 124, 131, 136, 140, 146, 149, 151, 152, 154, 166, 168, 172, 176, 186, 194, 202, 205, 212, 214, 222, 232, 236, 242, 248, 272, 295, 435, 445, 446, 450, 458, 463, 470, 472, 590, 594, 604, 609, 616, 618, 623, 627, 628, 629, 634, 641, 983, 984, 987, 991, 1053, 1067, 1073, 1095, 1095, 1115, 1119, 1146, 1153, 1164, 1189, 1211], "ζ = 1": [-59, -26, 47, 61, 65, 68, 80, 81, 91, 100, 100, 113, 115, 117, 118, 119, 132, 136, 140, 143, 151, 154, 155, 160, 163, 163, 174, 177, 187, 188, 194, 197, 199, 213, 213, 219, 225, 232, 236, 237, 268, 291, 435, 445, 445, 449, 464, 464, 469, 470, 590, 595, 603, 612, 614, 615, 621, 624, 626, 629, 640, 640, 984, 986, 988, 989, 1054, 1058, 1069, 1087, 1099, 1109, 1128, 1130, 1152, 1169, 1203, 1208]}, "(0, 0, ζ)": {"ζ = 0": [0, 0, 0, 36, 50, 68, 77, 82, 87, 87, 95, 96, 112, 115, 119, 123, 124, 125, 132, 133, 143, 150, 151, 155, 158, 161, 161, 171, 178, 179, 190, 197, 208, 215, 223, 225, 226, 241, 251, 273, 277, 282, 436, 439, 448, 453, 454, 459, 475, 477, 594, 598, 604, 609, 616, 618, 618, 619, 630, 632, 632, 635, 983, 983, 986, 991, 1075, 1078, 1079, 1083, 1099, 1137, 1144, 1147, 1154, 1159, 1163, 1171], "ζ = 1/4*": [18, 27, 33, 41, 52, 72, 72, 77, 84, 89, 91, 96, 110, 113, 116, 122, 125, 129, 134, 136, 142, 150, 153, 153, 156, 162, 163, 167, 171, 177, 189, 191, 210, 211, 220, 221, 240, 244, 255, 269, 281, 282, 436, 438, 448, 452, 455, 457, 476, 478, 595, 597, 604, 608, 616, 617, 619, 620, 630, 632, 632, 634, 982, 985, 986, 991, 1075, 1077, 1080, 1084, 1101, 1128, 1139, 1149, 1158, 1161, 1164, 1171], "ζ = 1/2": [17, 17, 56, 56, 58, 58, 75, 75, 86, 86, 98, 98, 103, 103, 119, 119, 126, 126, 140, 140, 144, 144, 153, 153, 156, 156, 166, 166, 168, 168, 192, 192, 205, 205, 221, 221, 246, 246, 264, 264, 282, 282, 437, 437, 450, 450, 455, 455, 477, 477, 596, 596, 606, 606, 616, 616, 620, 620, 631, 631, 633, 633, 984, 984, 988, 988, 1076, 1076, 1084, 1084, 1111, 1111, 1143, 1143, 1162, 1162, 1168, 1168]}}, "density_of_states": {"bin_width_cm-1": 100, "percent_of_modes": [13, 26, 13, 0, 10, 3, 13, 0, 0, 5, 6, 9, 1], "percent_imaginary": 1.3}, "mean_frequency_cm-1": null, "zero_point_energy_meV_per_atom": null, "vibrational_entropy_J_per_K_mol_atoms": null, "isochoric_heat_capacity_J_per_K_mol_atoms": null}, "structure": {"cell": {"a": 10.005, "b": 8.211, "c": 8.606, "beta": 113.86}, "sites": [["Na", "8f", 0.1379, 0.0551, 0.436], ["Cd", "4e", 0, 0.5657, 0.25], ["S", "8f", 0.1895, 0.2866, 0.1883], ["O", "8f", 0.1157, 0.1283, 0.1336], ["O", "8f", 0.1363, 0.4106, 0.0524], ["O", "8f", 0.1497, 0.2288, 0.7527], ["O", "8f", 0.1587, 0.3461, 0.3348]], "relaxed_in": "r²SCAN", "starting_structure": "a measured one from the Crystallography Open Database"}, "ground_state": {"method": "r²SCAN", "program": "our DFT code", "energy_above_hull_meV_per_atom": 0, "magnetic_order": "none"}, "notes_on_the_results": {"notes": ["There are imaginary modes at 4 of the 6 wavevectors that were calculated. The lowest calculated mode is 62i cm⁻¹ at q = (1/2, 1/2, 1/2). It has 74% of its kinetic energy on O and 13% on Na. O moves furthest. So the crystal would distort at 0 K, unless zero-point motion prevents it. Heat can make such a structure stable, which harmonic phonons can't show.", "The sums over the modes don't count as values, since they need every mode to be real. With every imaginary mode, which is 1.3% of all, taken as a real one of the same size, the sums over the zone give a mean frequency of 445 cm⁻¹, a zero-point energy of 82.8 meV per atom, and at 298 K an entropy of 21.9 and a heat capacity of 17.2 J/(K·mol of atoms). The lowest gap in the spectrum runs from 301 to 435 cm⁻¹."]}, "run_times": {"this_property": ["Our DFT code, r²SCAN single point (26 atoms, 4×4×4 k-mesh): 27 s on 4 vCPUs (AMD EPYC).", "Our DFT code, r²SCAN single point, 181 runs: from 9 s (26 atoms, 4×4×4 k-mesh) to 56 s (52 atoms, 32 k-points) on 16 vCPUs, summing to 73 min.", "Our DFT code, r²SCAN DFPT permittivity and Born charges with their ground state (26 atoms, 32 k-points, further k-points of its own for the field's response): 20 s on 16 vCPUs (AMD EPYC).", "phonopy, phonon spectrum and thermal properties from given force constants (26 atoms): 8 s on 4 vCPUs (AMD EPYC).", "phonopy, phonon density of states from given force constants (26 atoms): 4 s on 4 vCPUs (AMD EPYC).", "phonopy, phonon dispersion from given force constants (26 atoms): 2 s on 4 vCPUs (AMD EPYC).", "Together these used 20 vCPU-hours."]}}